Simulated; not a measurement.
{"fragment": "cyclo[CH2CH2CH2CH2CH2]", "formula": "C5H10", "face": "D0₂₃-ZrAl₃(110)", "about": "Part of a network of reactions for the thermal atomic layer deposition of ZrAl3 on itself. The slab was cut from the crystal at rev-vdW-DF2's lattice (a = 4.007, c = 17.296 Å), and is 8.6 Å thick, with its lowest 57% of atoms held and Al outermost. In rev-vdW-DF2 it had the lowest surface energy of 26 endings of 5 low-index faces that aren't polar, each in its smallest cell, at chemical potentials midway between those of the film's equilibria with its two neighbouring solids. In rev-vdW-DF2's tests of this slab with Cl, CO and an adatom, a finer k-mesh than the energies' moved an energy of adsorption by up to 0.03 eV (1.9%), a wider cell (where the site was the same) by 0.01 eV (0.7%), and more held layers by 0.05 eV (3.6%), where the percentages are of those energies' mean size. The film is taken to be this form of the crystal, though it may grow in another, or be amorphous.", "method": "Plane-wave PAW DFT. rev-vdW-DF2 made the structures and vibrations, from starts that learned potentials proposed, and r²SCAN+rVV10, optB88-vdW and RPBE are single points on those structures. optB88-vdW is close kin to rev-vdW-DF2, so their agreement shows little, and RPBE has no dispersion, so it binds large fragments too weakly. A star marks what is adsorbed. Each fragment is alone in its cell on a clean face, where a film that grows is crowded and rough. Energies are electronic, with no zero-point energy unless they say so. The slab is Al66Zr18, with its lowest 48 atoms held, in a cell of 1.47 nm² by 27.5 Å, with a dipole correction. Its k-mesh is 2×2 shifted for structures and 3×3 shifted for energies, which are extrapolated from a Gaussian smearing of 0.2 eV. Each energy had a search for lower electronic states. rev-vdW-DF2's also tested for a magnet, and the other methods have spin only where it found one. Free molecules and solids were relaxed in rev-vdW-DF2 too, in cells and meshes of their own, and each method has one cutoff for them and the slab. Atoms count as bonded within 1.22 times the sum of their covalent radii plus 0.1 Å, and hollows of different stacking aren't told apart. Wavenumbers are with the slab held still, so by the reduced mass the stretch of a bond to one of its atoms is too low, by up to about half where that atom is much the lighter.", "search": "The learned potential PET-MAD relaxed 112 starts, which were made by docking it at random sites. It then tried 96 changes to the lowest. Another learned potential relaxed 144 more starts. DFT relaxed 5 of the proposed structures.", "known_errors": ["Against 9 binding energies of H, O and small molecules on Ru, Rh and Ir, derived from measurements, the mean absolute error was 0.33 eV (29% of the mean size) in rev-vdW-DF2, 0.49 (43%) in r²SCAN+rVV10, 0.33 (29%) in optB88-vdW and 0.29 (25%) in RPBE. In rev-vdW-DF2, all of them were too strong. RPBE's error is mostly that of NH₃ and two alkanes, which it binds too weakly or not at all. In rev-vdW-DF2, 7 differences between them of over 0.2 eV (0.61 on average) were 25% off, and 100% had the right sign. So rev-vdW-DF2 missed our pass mark (0.2 eV and 25%, with differences under 50% off and 85% right in sign). Trends between faces are barely tested. No measured case had a halogen, a precursor or a large ligand, or was on Mo or a compound.", "A random 75 early fragments were searched again, about three times as hard and from another seed. In rev-vdW-DF2 that found a state over 0.1 eV lower (3% of a mean formation energy) in 6 of them, by at most 0.8 eV. The larger ones among them had had about 50 to 65 starts on PET-MAD, where later ones have 112."], "adsorption_energy_eV": {"reaction": "cyclo[CH2CH2CH2CH2CH2](g) → cyclo[CH2CH2CH2CH2CH2]*", "rev-vdW-DF2": -0.4, "r²SCAN+rVV10": -0.38, "optB88-vdW": -0.48, "RPBE": 0.15, "range": "0.63 eV, 179% of their mean size (0.10 eV without RPBE)", "signs": "differ, but only by RPBE's"}, "formation_energy_eV": {"reaction": "5 CH4(g) → cyclo[CH2CH2CH2CH2CH2]* + 5 H2(g)", "rev-vdW-DF2": 3.06, "r²SCAN+rVV10": 3.55, "optB88-vdW": 3.0, "RPBE": 4.26, "range": "1.26 eV, 36% of their mean size (0.55 eV without RPBE)", "signs": "agree"}, "desorption": {"about": "Whole, by detailed balance with an ideal gas, assuming that every collision sticks with no barrier, on 15 sites a nm². It may react sooner. The adsorbate's atoms vibrate harmonically on a rigid slab, with imaginary modes and those under 50 cm⁻¹ raised to that, which understates the entropy of what is loosely bound.", "°C": [200, 300, 400], "rev-vdW-DF2_zero_point_change_on_adsorbing_eV": -0.01, "free_energy_of_adsorption_at_10_Pa_eV": {"rev-vdW-DF2": [0.73, 0.95, 1.17], "r²SCAN+rVV10": [0.75, 0.97, 1.2], "optB88-vdW": [0.65, 0.87, 1.09]}, "log10_rate_constant_per_s": {"rev-vdW-DF2": [11.7, 12.3, 12.7], "r²SCAN+rVV10": [12.0, 12.5, 12.9], "optB88-vdW": [10.9, 11.6, 12.1], "range": [1.1, 0.9, 0.8]}, "unbound_at_this_structure_or_too_weakly_bound_for_a_rate_in": ["RPBE"]}, "in_rev-vdW-DF2": {"bonded": "no bond to the slab", "bonds_to_the_slab_Å": "none, and the nearest contact is 2.69 Å", "own_bonds_Å": {"C1–C4": 1.54, "C4–C7": 1.55, "C7–C10": 1.54, "C1–C13": 1.53, "C10–C13": 1.53}, "bader_charge_e": -0.09, "bader_charges_e": {"C1": 0.04, "C4": 0.03, "C7": 0.03, "C10": 0.04, "C13": 0.03}, "work_function_eV": {"clean": 4.21, "with_it": 4.09}, "largest_move_of_a_slab_atom_Å": 0.01, "wavenumbers_cm-1": "22 24 38 43 56 76 101 264 534 602 727 797 845 872 882 893 935 968 1014 1029 1137 1160 1174 1191 1228 1261 1267 1286 1294 1301 1422 1428 1434 1435 1455 2855 2867 2890 2932 2934 2971 2975 2980 2980 2992", "structure_Å": "C1 0.00 0.00 3.56; H2 -0.02 -0.21 4.64; H3 -0.44 -0.87 3.05; C4 -0.76 1.31 3.27; H5 -1.58 1.49 3.98; H6 -1.23 1.26 2.27; C7 0.31 2.44 3.28; H8 0.34 2.94 2.30; H9 0.08 3.22 4.02; C10 1.66 1.74 3.58; H11 2.51 2.23 3.07; H12 1.87 1.76 4.66; C13 1.44 0.29 3.12; H14 2.18 -0.41 3.53; H15 1.51 0.23 2.02"}, "run_times": ["a search for a fragment's poses with the learned potential PET-MAD (99 atoms): 655 s on 16 vCPUs (AMD EPYC).", "relaxations with a learned potential, and not DFT (99 atoms): 25 s on one shared H100.", "rev-vdW-DF2 relaxation of a slab, 6 runs (84 to 99 atoms): 34 to 442 s each on 16 vCPUs (AMD EPYC, Intel Xeon).", "rev-vdW-DF2 single point on a slab, with a search for lower electronic states, 3 runs (84 to 99 atoms): 20 to 476 s each on 16 vCPUs (AMD EPYC, Intel Xeon).", "r²SCAN+rVV10 single point on a slab, with a search for lower electronic states, 2 runs (84 to 99 atoms): 112 to 128 s each on 16 vCPUs (AMD EPYC).", "optB88-vdW single point on a slab, with a search for lower electronic states, 2 runs (84 to 99 atoms): 71 to 160 s each on 16 vCPUs (AMD EPYC, Intel Xeon).", "RPBE single point on a slab, with a search for lower electronic states, 2 runs (84 to 99 atoms): 30 to 35 s each on 16 vCPUs (AMD EPYC).", "rev-vdW-DF2 force constants of an adsorbate by finite differences in the DFT code, 3 runs (99 atoms): 450 to 588 s each on 16 vCPUs (AMD EPYC, Intel Xeon)."]}